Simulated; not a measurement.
{"formula": "Sr3In8Sn3", "space_group": "Immm", "property": "electric field gradients and quadrupole couplings", "method": {"name": "r²SCAN", "program": "dft", "known_error": "In our tests on 74 crystals, 83 quadrupole couplings of various elements lay typically 10% from the measured ones, and within 25% four times in five, though small ones can be far off."}, "notes": ["The gradients are for atoms at rest. Vzz is the tensor's principal value of largest size. A coupling is the size of eQVzz/h, for the isotope's tabulated quadrupole moment Q (Stone, IAEA, INDC(NDS)-0833, 2021). A site's number counts its element's sites in the structure's order.", "Spin–orbit coupling is left out, which can move the gradients at and beside In and Sn. In our tests it moved some heavy elements' by next to nothing, and Bi's in Bi₂Se₃ by over half.", "The remaining notes are on the crystal's structure and ground state.", "r²SCAN puts grey tin, the reference for Sn, about 0.1 eV per atom too far below white tin, the metal (against the real difference in Mehl et al., arXiv:2010.07168). So a metal's formation energy can be about 0.1 eV too high for each Sn atom, as our fit to measured intermetallics also finds, with a wide scatter. That changes its energy above the hull only where elemental Sn is a competing phase."], "caution": "Some of these results are doubtful; see the notes after them.", "structure": {"cell": {"a": 4.951, "b": 11.345, "c": 14.449}, "sites": [["Sr", "2a", 0, 0, 0], ["Sr", "4i", 0, 0, 0.3164], ["In", "8l", 0, 0.2715, 0.1482], ["In", "8l", 0, 0.3744, 0.3383], ["Sn", "2d", 0.5, 0, 0.5], ["Sn", "4h", 0, 0.207, 0.5]], "relaxed_in": "r²SCAN", "starting_structure": "a calculated one from the Alexandria database"}, "values": {"sites": {"Sr1": {"Vzz_1e21_V_per_m2": -1.53, "asymmetry": 0.55, "isotope": "87Sr", "quadrupole_coupling_size_MHz": 11.3, "highest_NQR_line_MHz": 1.83}, "Sr2": {"Vzz_1e21_V_per_m2": 1.21, "asymmetry": 0.31, "isotope": "87Sr", "quadrupole_coupling_size_MHz": 8.89, "highest_NQR_line_MHz": 1.47}, "In1": {"Vzz_1e21_V_per_m2": -7.41, "asymmetry": 0.59, "Vzz_axis": "at 54° to its shortest bond (to In)", "isotope": "115In", "quadrupole_coupling_size_MHz": 138, "highest_NQR_line_MHz": 22.4}, "In2": {"Vzz_1e21_V_per_m2": 4.06, "asymmetry": 0.02, "Vzz_axis": "towards a neighbouring Sn", "isotope": "115In", "quadrupole_coupling_size_MHz": 75.8, "highest_NQR_line_MHz": 12.6}, "Sn1": {"Vzz_1e21_V_per_m2": 14.2, "asymmetry": 0.88}, "Sn2": {"Vzz_1e21_V_per_m2": -8.15, "asymmetry": 0.87}}}, "ground_state": {"method": "r²SCAN", "program": "dft", "energy_above_hull_meV_per_atom": 42, "magnetic_order": "none"}, "notes_on_the_results": {"notes": ["By Löwdin's projections, In1's p orbital along the axis of Vzz holds 0.75 electrons, and the two across it 0.61 each on average; In2's p orbital along the axis of Vzz holds 0.67 electrons, and the two across it 0.75 each on average. These counts move charge from anions to cations, so they compare only between sites with like neighbours, and to about 0.03 electron. In our tests an imbalance of under 0.2 electron followed the gradient poorly.", "At Sr1, Sr2, Sn1 and Sn2, a coarser mesh of k-points may change the gradient by up to a quarter, or by 0.04 × 10²¹ V/m² where it is small.", "Where the asymmetry is near 1, Vzz's sign and axis say little."]}, "run_times": {"this_property": ["r²SCAN single point with electric field gradients, 2 runs (14 atoms): 12 s (288 k-points) and 20 s (432 k-points) on 16 vCPUs (AMD EPYC).", "r²SCAN single point (14 atoms, 288 k-points): 20 s on 16 vCPUs (AMD EPYC).", "Together these used 14 vCPU-minutes."]}}